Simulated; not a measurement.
{"formula": "CoP3", "space_group": "Im-3", "property": "each d shell's own U and V, and the gap and moments with them", "method": {"name": "linear response for U and V, starting from the crystal as relaxed in r²SCAN", "program": "dft", "settings": {"element": "Co"}, "run_in": "PBEsol+U+V", "as_run": ["The DFT code calculated U and V by linear response in PBEsol, without spin and with no atom moved, and repeated that until they were self-consistent."], "by_quantity": ["band gap: PBEsol with its own U and V"], "in_general": "U, the repulsion within a d shell, and V, that with the ligands' p shells, come from their occupations' response to shifted levels, self-consistently in PBEsol, on the ground state's structure and magnetic order. A U belongs to its functional and orbitals, here the 2+ ions'. Gaps missed measured ones by 0.7 eV on average. A 3d oxide's valence top can be falsely O p, as in LiCoO₂. The DFT code calculates the states, their responses and each U and V. Our own scripts take means, gaps and orbitals' shares from its outputs, and the middle of any V that it gives only as a range.", "caveats": ["U and V are calculated, but the orbitals on which they act were chosen here partly for giving gaps nearer to some measured ones, perhaps including this crystal's."]}, "notes": ["The DFT code calculated U and V by linear response in PBEsol, without spin and with no atom moved, and repeated that until they were self-consistent."], "values": {"mean_U_by_linear_response_in_eV": 9.11, "mean_V_to_the_ligands_by_linear_response_in_eV": 0.59, "band_gap_by_PBEsol+U+V_in_eV": 0, "largest_moment_of_an_atom_by_PBEsol+U+V_in_μB": 0, "d_share_of_the_valence-band_top_by_PBEsol+U+V_in_%": null}, "structure": {"cell": {"a": 7.69}, "sites": [["Co", "8c", 0.25, 0.25, 0.25], ["P", "24g", 0, 0.1455, 0.3479]], "relaxed_in": "r²SCAN", "starting_structure": "a measured one from the Crystallography Open Database"}, "notes_on_the_results": {"notes": ["U: Co 9.11 eV. V: Co–P 0.59 eV at 2.22 Å.", "Raising the d levels of one Co atom drives electrons out of its shell at 0.415 per eV with the potential held, and at 0.0912 once the other electrons have responded. U is roughly the difference of those two rates' reciprocals.", "Occupations of the natural d orbitals, out of 1: Co, 7.90 electrons, 0.93 × 3, 0.57 × 2 of each spin.", "Band gap: U and V, the same U alone and plain PBEsol all give none.", "Within 0.3 eV of the Fermi level the states are 43% Co d, 35% P p and 22% other orbitals. Here d is counted on the 2+ ions' orbitals, and the other orbitals are all the rest, such as s bands and the other cations' empty shells.", "The run has no spin, as the ground state has no moments, so its U can't open a Mott gap."]}, "run_times": {"this_calculation": ["PBEsol+U+V self-consistent Hubbard parameters by DFPT with ground states and bands (16 atoms, 4×4×4 k-mesh, 2×2×2 q-mesh): 3.3 min on 16 vCPUs (AMD EPYC)."]}}